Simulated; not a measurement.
{"formula": "YFeNi2", "space_group": "P6_3/mmc", "property": "orbital make-up of the electronic states", "method": {"name": "r²SCAN, with Löwdin's projections of the states", "program": "our DFT code", "known_error": "In our tests on 61 crystals, our DFT code and VASP agreed within 0.05 eV on a centre and 1 point on a share nine times in ten, but another choice of orbitals often changes a share by 10 to 60% of itself, and typically moves a centre by 0.1 eV, or by 0.3 for an early metal's d and 0.7 for a metal's p."}, "notes": ["Our DFT code projects the states on free atoms' orbitals, made orthogonal by Löwdin's method, and our own script averages over energy, so counts and shares are approximate.", "A shell's centre is the mean energy of the middle 80% of its filled states, over all its element's atoms, and its marks are the means around their 10% and 90% points. Its count includes its share of the bonds, so a formally empty shell has one too.", "Energies are from the Fermi level, and states are counted down to −12 eV, or −17 for Y 4d. A shell may have gaps between its marks, so its centre is a mean and needn't be a level. Weight in a distant band can pull a mark far out, and the centre too.", "Densities of states are of both spins, and are converged to about 5%, except beside narrow peaks and in dips. Those at the Fermi level are averaged over about 0.1 eV, so beside a steep edge they take in its tail.", "The rest of the states lies in shells that aren't named, such as most elements' outer s, or in no orbital, as between the atoms. Most metals' empty p shells aren't projected on, so their neighbours' counts and shares take in part of that weight.", "The d shell of Y is wide enough to take in part of the neighbours' states, so its weight in the filled states and at the Fermi level can be too high.", "The remaining notes are on the crystal's structure and ground state.", "r²SCAN puts the magnetic metals Cr, Fe and Co too low in energy beside many of their compounds, so one that has been made can seem unstable, most of all where that element is among its competing phases.", "r²SCAN can give a metal moments that are too large, or that the real one lacks, and can choose the wrong order."], "values": {"filled_shells": {"Y 4d": {"electrons_per_atom": 2.2, "centre_eV": -2.33, "lower_mark_eV": -4.7, "upper_mark_eV": -0.4}, "Fe 3d": {"electrons_per_atom": 6.6, "centre_eV": -3.16, "lower_mark_eV": -4.6, "upper_mark_eV": -1.0}, "Ni 3d": {"electrons_per_atom": 8.8, "centre_eV": -2.15, "lower_mark_eV": -3.6, "upper_mark_eV": -1.0}}, "states_at_the_fermi_level_per_eV_per_atom": 0.57, "mean_states_per_eV_per_atom_in_ranges_from_the_fermi_level": {"−1.5 to 0 eV": 1.16, "−0.3 to 0 eV": 0.57, "0 to 0.3 eV": 0.6, "0 to 1.5 eV": 0.87}, "shares_at_the_fermi_level_percent": {"Ni 3d": 31, "Y 4d": 27, "Fe 3d": 20, "the rest": 21}, "states_at_the_fermi_level_per_eV_per_atom_of_its_element": {"Y 4d": 0.62, "Fe 3d": 0.47, "Ni 3d": 0.35}}, "structure": {"cell": {"a": 4.028, "c": 9.231}, "sites": [["Y", "2c", "1/3", "2/3", 0.25], ["Fe", "2a", 0, 0, 0], ["Ni", "4f", "1/3", "2/3", 0.554]], "relaxed_in": "r²SCAN", "starting_structure": "a calculated one from the Alexandria database"}, "ground_state": {"method": "r²SCAN", "program": "our DFT code", "energy_above_hull_meV_per_atom": 38, "magnetic_order": "antiferromagnetic"}, "notes_on_the_results": {"notes": ["Within 1.5 eV of the Fermi level the density of states, per eV and atom and averaged over about 0.1 eV, is highest (2.29) at the lower end of that range. Within 1.5 eV of the Fermi level it is lowest (0.52) at +0.40 eV."]}, "run_times": {"this_property": ["Our DFT code, r²SCAN single point with density of states (8 atoms, 400 k-points, 2,527-point k-mesh for the density of states, spin-polarised): 41 s on 16 vCPUs (Intel Xeon)."]}}